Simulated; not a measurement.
{"formula": "La4CuO7", "space_group": "C2/m", "property": "relaxed structure and formation energy", "method": {"name": "r²SCAN", "program": "dft", "known_error": "On oxides and halides in our tests, it missed measured formation enthalpies by 0.07 eV per atom and volumes by 1% on average. Its competing phases and elements may have used any of our builds. Put on one zero, their energies agreed within 0.13 meV per atom in nine of ten, but about one magnetic run in fifty ended in another state."}, "notes": ["A learned potential took the relaxation's first steps, and DFT finished it. No distortion of lower symmetry was looked for, except any that an order of spins or orbitals brings, so the crystal may be unstable against one.", "The hull is built from a list of measured and predicted phases of these elements, in the same method. Most of those were relaxed by a learned potential and then loosely by DFT, which in a few left the potential's cell as it was.", "In our tests the cohesive energies of 22 transition metals missed by 0.4 eV per atom on average, and a compound carries its elements' errors in proportion.", "A label such as La1 counts that element's sites, in the structure's order.", "The formation energy is relative to double hcp La, fcc Cu and O₂ molecules.", "Our list of phases has no other structure of this formula, so none was compared.", "Its gap is called direct or indirect in the zone of the magnetic cell, which is twice as large as the crystal's primitive cell and folds its bands.", "r²SCAN can choose the wrong magnetic order, or give one to a crystal that really has none."], "caution": "Some of these results are doubtful; see the notes after them.", "values": {"formation_energy_eV_per_atom": -3.217, "energy_above_hull_meV_per_atom": 0, "cohesive_energy_eV_per_atom": 6.51, "band_gap_eV": 1.06, "gap_is_direct": false, "least_direct_gap_eV": 1.16, "density_g_per_cm3": 6.67, "volume_Å3_per_atom": 15.17, "magnetic_order": "antiferromagnetic", "kind_of_order_is_decided_in_this_method": true, "net_moment_μB_per_formula_unit": 0.0, "dimensions_of_bonding": 3, "is_polar": false, "nearest_neighbours_Å": {"Cu–O": 1.91, "La–O": 2.29}, "neighbours": {"La1": "7 O at 2.29 to 2.72 Å [1 more O at 3.32 Å]", "La2": "8 O at 2.40 to 2.88 Å [LaO₈ cube]", "Cu": "4 O (2 at 1.91 and 2 at 2.02 Å) [CuO₄ square]", "O1": "2 Cu at 2.02 Å (180° apart) and 4 La (2 at 2.53 and 2 at 2.88 Å)", "O2": "1 Cu at 1.91 Å and 5 La (1 at 2.62, 2 at 2.72 and 2 at 2.78 Å)", "O3": "4 La (1 at 2.29, 2 at 2.40 and 1 at 2.49 Å)", "O4": "4 La (2 at 2.36, 1 at 2.42 and 1 at 2.53 Å)"}, "shortest_distances_of_other_pairs_Å": {"La–Cu": 3.24, "La–La": 3.53}, "lowest_mixture_of_other_formulas": [{"formula": "La2CuO4", "space_group": "I4/mmm", "share_of_atoms": 0.583, "formation_energy_eV_per_atom": -2.874, "structure_is_from": "the Materials Project"}, {"formula": "La2O3", "space_group": "P-3m1", "share_of_atoms": 0.417, "formation_energy_eV_per_atom": -3.683, "structure_is_from": "the Materials Project"}], "energy_above_that_mixture_meV_per_atom": -6}, "structure": {"cell": {"a": 13.37, "b": 4.047, "c": 9.219, "beta": 133.11}, "sites": [["La", "4i", 0.2551, 0, 0.8482], ["La", "4i", 0.4177, 0, 0.6185], ["Cu", "2a", 0, 0, 0], ["O", "2b", 0, 0.5, 0], ["O", "4i", 0.0823, 0, 0.894], ["O", "4i", 0.2046, 0, 0.5559], ["O", "4i", 0.3669, 0, 0.2987]], "relaxed_in": "r²SCAN", "before_relaxation": {"source": "a calculated one, made by putting other elements into a structure from the Materials Project or the Crystallography Open Database and relaxing it with the learned potential PET-OMat", "space_group": "C2/m", "cell": {"a": 13.301, "b": 4.065, "c": 9.302, "beta": 132.91}, "sites": [["La", "4i", 0.2539, 0, 0.8455], ["La", "4i", 0.4169, 0, 0.6159], ["Cu", "2a", 0, 0, 0], ["O", "2b", 0, 0.5, 0], ["O", "4i", 0.085, 0, 0.8957], ["O", "4i", 0.2031, 0, 0.5541], ["O", "4i", 0.3673, 0, 0.3021]]}}, "notes_on_the_results": {"notes": ["Through its 7 O, La1 shares a face with 1 La, edges with 9 La and 2 Cu, and corners with 3 La and 1 Cu. Through its 8 O, La2 shares a face with 1 La, edges with 10 La and 2 Cu, and corners with 3 La. Through its 4 O, Cu shares edges with 8 La, and corners with 2 La and 2 Cu (Cu–O–Cu 180°).", "The relaxed crystal is itself among the listed phases, one from Alexandria.", "Without a U, the gap in r²SCAN of a compound with moments on an open d shell can be several times too narrow."]}, "run_times": {"relaxation_and_ground_state": ["r²SCAN single point, 7 runs: from 10 s (12 atoms, 72 k-points, spin-polarised) to 91 s (24 atoms, 112 k-points, spin-polarised) on 4 vCPUs, summing to 3.8 min.", "r²SCAN single point, 7 runs (spin-polarised): from 10 s (12 atoms, 160 k-points, light settings) to 28 s (12 atoms, 540 k-points) on 16 vCPUs (AMD EPYC), summing to 2.1 min.", "r²SCAN relaxation, 4 runs (12 atoms, spin-polarised): from 16 s (192 k-points, 5 steps) to 25 s (225 k-points, 6 steps) on 16 vCPUs, summing to 74 s.", "r²SCAN relaxation (12 atoms, 225 k-points, spin-polarised, 6 steps): 5 s on one H100 GPU.", "r²SCAN relaxation (24 atoms, 36 k-points, spin-polarised, 5 steps): 39 s on 4 vCPUs (AMD EPYC 9R45).", "r²SCAN single point with band energies, 2 runs (24 atoms, 112 k-points, spin-polarised): 29 s (bands at 30 k-points) and 39 s (bands at 77 k-points) on 16 vCPUs (AMD EPYC).", "Together these used 89 vCPU-minutes and 5 s of an H100."]}}